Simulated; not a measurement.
{"formula": "Gd3GaO6", "space_group": "Cmc2_1", "property": "pair of antisites", "of": {"defect": "Ga and Gd on each other's sites", "charge": 0}, "method": {"name": "r²SCAN supercell, relaxed in a fixed cell", "program": "dft", "known_error": "It wasn't checked against measurement; in seven tests a larger cell changed it by up to 0.34 eV, and may change it by more where the two atoms aren't neighbours or leave their sites."}, "notes": ["Two nearby atoms of unlike elements, from among Ga and Gd, were exchanged in an antiferromagnetic supercell of 80 atoms that repeats every 10.5 Å, and all atoms were relaxed in the fixed cell.", "Only the neutral defect was calculated, though in a crystal with a gap a charged one may cost less.", "An element's sites are numbered in the order in which the structure lists them.", "The remaining notes are on the crystal's structure and ground state.", "The gap in r²SCAN is typically 20 to 30% too narrow, by our tests.", "r²SCAN can choose the wrong magnetic order, or give one to a crystal that really has none."], "caution": "The crystal's structure or ground state is in some doubt; see the notes after the results.", "values": {"energy_to_exchange_two_nearby_atoms_eV": 2.53}, "structure": {"cell": {"a": 8.984, "b": 11.264, "c": 5.477}, "sites": [["Gd", "4a", 0, 0.1032, 0], ["Gd", "8b", 0.193, 0.3944, 0.0452], ["Ga", "4a", 0, 0.3074, 0.5777], ["O", "4a", 0, 0.2846, 0.2456], ["O", "4a", 0, 0.4594, 0.7142], ["O", "8b", 0.1563, 0.2375, 0.7508], ["O", "8b", 0.16, 0.0152, 0.2741]], "relaxed_in": "r²SCAN", "starting_structure": "a measured one from the Crystallography Open Database"}, "ground_state": {"method": "r²SCAN", "program": "dft", "energy_above_hull_meV_per_atom": 0, "magnetic_order": "antiferromagnetic", "kind_of_order_is_decided_in_this_method": false}, "notes_on_the_results": {"notes": ["The cheapest pair is Ga–Gd2 (3.53 Å), whose exchange takes 2.53 eV.", "The mean distance to the atoms that were nearest to each site goes from 1.86 to 2.16 Å with Gd on Ga's site and from 2.32 to 2.00 Å with Ga on Gd2's site. The distances that shorten by 0.4 Å or more, to under 3.6 Å, are 1 Ga–O from 2.40 to 1.91 Å, 1 Ga–Ga from 3.58 to 3.18 Å, 1 Ga–O from 3.67 to 3.05 Å, 1 Ga–O from 3.79 to 3.35 Å, 1 O–O from 3.10 to 2.61 Å, 1 O–O from 3.24 to 2.83 Å and 3 more, which may include new bonds. One O atom moves by 0.8 Å.", "The exchanged atoms' moments: Gd −6.8 μB, against −6.8 on its own site. Each is counted in a sphere whose size follows the atom's shortest bond, so part of a change can come from that. The crystal's gap in r²SCAN is 4.15 eV, and the swap leaves no level deep in it, and no free electrons or holes.", "A learned potential (PET-OMat) gave DFT its first guesses, and found no other low minimum by pushing the atoms around this pair, leaving aside any in which it goes back. Also relaxed: Ga–Gd2 (3.24 Å), 0.14 eV higher; Ga–Gd2 (3.58 Å), 0.69 eV higher. A further pair was relaxed only with that potential, which puts Ga–Gd1 (3.26 Å) higher, though it can misrank them.", "The remaining notes are on the crystal's structure and ground state.", "The magnetic order is undecided, since the lowest states are too close to rank with confidence."]}, "run_times": {"this_property": ["The learned potential PET-OMat, relaxations of a supercell with an antisite pair (80 atoms, 4 defect positions): 63 s on 16 vCPUs (AMD EPYC).", "r²SCAN relaxation in a fixed cell, 4 runs (80 atoms, 8 k-points, spin-polarised, 5 steps): 9.4 to 24 min each on 16 vCPUs, summing to 61 min.", "r²SCAN single point, 6 runs (spin-polarised): from 23 s (20 atoms, 64 k-points) to 13 min (80 atoms, 16 k-points) on 16 vCPUs, summing to 44 min.", "r²SCAN single point (20 atoms, 32 k-points, spin-polarised): 42 s on 4 vCPUs (AMD EPYC).", "Together these used 28 vCPU-hours.", "Its runs, timed or not, include those on the perfect crystal."]}}